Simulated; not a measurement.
{"formula": "CoO", "space_group": "Fm-3m", "property": "the elastic constants, and the bulk, shear and Young's moduli", "method": {"name": "small strains, starting from the crystal as relaxed in BEEF-vdW", "program": "VASP 6.6.1", "run_in": "BEEF-vdW", "as_run": ["VASP strained the relaxed crystal, in BEEF-vdW."], "in_general": "The cell is strained slightly along each independent direction, its atoms are relaxed, and the elastic constants are read from the stresses, in the ground state's own method and magnetic order. The moduli are Hill's means for a dense polycrystal at 0 K. They say how a perfect crystal gives at first, and nothing of when it yields or breaks. Our DFT code, VASP or ABINIT gives the forces and stresses, and our own scripts fit the constants to them. Outside our DFT code they also relax the atoms, and they correct VASP's stress for its cutoff.", "caveats": ["The ground state's runs didn't search the filling of the open d or f shell, so a state of lower energy, perhaps with a gap, may have been missed."]}, "notes": ["VASP strained the relaxed crystal, in BEEF-vdW."], "caution": "Some of these results are doubtful; see the notes after them.", "values": {"bulk_modulus_in_GPa": null, "shear_modulus_in_GPa": null, "Young's_modulus_in_GPa": null}, "structure": {"cell": {"a": 4.285}, "sites": [["Co", "4a", 0, 0, 0], ["O", "4b", 0.5, 0.5, 0.5]], "relaxed_in": "BEEF-vdW", "starting_structure": "a measured one from the Crystallography Open Database"}, "notes_on_the_results": {"notes": ["Stiffness: no reliable result. The energy jumps in a strained cell, as it does where the electrons end in another state, so the stresses give no reliable elastic constants.", "A linear fit to the stresses all the same gives, in GPa, C₁₁ = 131, C₁₂ = 207, C₄₄ = 74.8 (atoms relaxed under strains of about 2%, averaged over magnetic domains). By those the crystal would be mechanically unstable. These numbers may be far off, and don't count as results."]}, "run_times": {"this_calculation": ["The learned potential PET-OMat, finite-difference Hessian to precondition DFT's relaxation, 5 runs (4 atoms): 1 to 2 s each on 4 vCPUs (AMD EPYC), summing to 7 s.", "VASP, BEEF-vdW relaxation in a fixed cell for the elastic constants, 5 runs (4 atoms, 24×24×24 k-mesh, spin-polarised, 1 step): 13 min to 1.7 h each on 16 vCPUs, summing to 5.6 h.", "Together these used 90 vCPU-hours."]}}